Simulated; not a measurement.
{"formula": "ZnSe", "space_group": "F-43m", "property": "point defect", "of": {"defect": "Se vacancy"}, "method": {"name": "HSE06 supercell at one k-point, with the atoms relaxed from where r²SCAN left them after a search in PBEsol, and corrected for its size, with r²SCAN's changes of energy in a larger supercell of 128 atoms", "program": "VASP 6.6.1, with our DFT code for the band gap and the permittivities, and pydefect 0.10.1 for the correction", "known_error": "Seven anion vacancies' levels were 0.5 eV from measured ones on average; those tests had no larger supercell and no relaxation in the hybrid."}, "notes": ["VASP then relaxed the perfect cell and eight of the defect's structures in HSE06, on the same lattice. The perfect cell's atoms hardly moved. The valence-band top is the perfect cell's highest level, moved by r²SCAN's step from its k-point to the true top, and the gap of 2.4 eV is HSE06's by our DFT code.", "Only the nearest neighbours are listed, so longer bonds may be left out.", "The remaining notes are on the crystal's structure and ground state.", "The gap in r²SCAN is typically 20 to 30% too narrow, by our tests."], "caution": "Some of these results are doubtful; see the notes after them.", "structure": {"cell": {"a": 5.666}, "sites": [["Zn", "4a", 0, 0, 0], ["Se", "4c", 0.25, 0.25, 0.25]], "relaxed_in": "r²SCAN", "starting_structure": "a measured one from the Crystallography Open Database"}, "values": {"host_band_gap_eV": 2.42, "stable_charges": [2, 0], "transition_levels": [{"charges": "+2/0", "above_valence_band_eV": 1.47, "below_conduction_band_eV": 0.94}]}, "ground_state": {"method": "r²SCAN", "program": "our DFT code", "energy_above_hull_meV_per_atom": 0, "magnetic_order": "none"}, "notes_on_the_results": {"notes": ["Charges from +2 to −4 were calculated, in a supercell of 54 atoms whose images lie 12.0 Å apart. There, at one mean-value k-point, away from Γ, VASP relaxed 23 defect structures with PBEsol, and then, with r²SCAN, the best at each charge that the defect held. A relaxation stops, often at its first step in the second functional, once it is predicted to gain under 4 meV more in the first or 8 meV in the second, and that gain is counted. One that runs out of steps may have up to 50 meV left. The size correction (after Kumagai and Oba) uses a static permittivity of 9.5.", "With r²SCAN, VASP also relaxed the states that are stable or nearly so in a larger supercell, of 128 atoms whose images lie 16.0 Å apart, and corrected them likewise. That changed their energies by −0.02 eV at +2, +0.08 eV at +1, +0.02 eV at 0, −0.07 eV at −1 and 0.00 eV at −2. HSE06 wasn't run in that cell, and its energies at those charges are given the same changes.", "As the Fermi level rises through the gap, the defect's charge goes from +2 to 0. (+2/0) lies 1.47 eV above the valence-band top and 0.94 eV below the conduction-band bottom. It takes more than one electron at once (negative U), and there the charge +1 lies 0.47 eV higher. No negative state was found to be stable in the gap (though the crossing (0/−2) lies only 0.04 eV inside the conduction band).", "Counting from the valence-band top, the study from r²SCAN's energies, in the same gap, has (+2/0) at 1.36 eV; (0/−2) at 2.28 eV.", "At a charge of +2, its 4 nearest Zn (at first 2.45 Å away) move about 0.55 Å outwards. At a charge of 0, its 4 nearest Zn (at first 2.45 Å away) move by up to 0.4 Å outwards and 0.7 Å inwards.", "At a charge of −2 it can rearrange, but the best such structure that was found misses being stable by 0.07 eV where it comes nearest: one Zn atom nearby moves 1.2 Å towards the site, and then has 1 Zn at 2.43 Å and 2 Se at 2.62 to 2.68 Å, while one other Zn atom moves 1.0 Å towards the site.", "The defect's own relaxation in HSE06 gained 0.00 eV at +2, 0.00 eV at +1, 0.01 eV at 0, 0.01 eV at −1, 0.01 eV at −2, 0.01 eV at −3 and 0.02 eV at −4.", "The following capture's numbers are only for information, and aren't settled, since one of its two states isn't counted as stable. At a charge of +1 the defect can capture an electron from the conduction-band bottom, which frees 1.42 eV. The atoms then move, by 9.6 amu^½ Å in mass-weighted distance, and give 1.17 eV to phonons, so the emission peaks at 0.24 eV. Of that relaxation, 0.09 eV is the correction for the cell's size, mostly for the ions' polarisation beyond it. The motion and its forces are only those within the cell. By the forces that set off that motion, the phonons' mean energy is 12 meV, and so the Huang–Rhys factor is 101. That makes the band 0.27 eV wide at half its height in the cold, and 0.58 eV at 300 K. The two states' parabolas cross 0.01 eV up, which is the classical barrier to capture without light. Any error in HSE06's gap passes into these energies. This capture is at the level (+1/0), 1.00 eV above the valence-band top and 1.42 eV below the conduction-band bottom. That isn't among the levels above, since the state at a charge of +1 misses being stable by 0.47 eV where it comes nearest. In that state, with one unpaired electron and 39% of the atoms' spin on two Zn, its 4 nearest Zn (at first 2.45 Å away) move by 0.1 to 0.4 Å outwards.", "HSE06 often makes so wide a gap too narrow, by a few tenths of an eV or, in the widest, by over 2 eV, so levels may lie further from one edge or both than is given, and one just inside the true gap may be missed."]}, "run_times": {"this_property": ["Our DFT code, r²SCAN single point (2 atoms, 6×6×6 k-mesh): 4 s on 4 vCPUs (Intel Xeon).", "Our DFT code, HSE06 single point (2 atoms, 6×6×6 k-mesh): 4 s on 16 vCPUs (Intel Xeon).", "Our DFT code, r²SCAN single point with band energies (2 atoms, 7×7×7 k-mesh, bands at 4 k-points): 4 s on 4 vCPUs (Intel Xeon).", "Our DFT code, r²SCAN DFPT Γ-point phonons, permittivity and Born charges with their ground state (2 atoms, 7×7×7 k-mesh, 10×10×10 k-mesh for the density and further k-points of its own for the field's response): 21 s on 4 vCPUs (Intel Xeon).", "pydefect, finite-size charge corrections, 41 runs: 1 to 3 s each on 4 vCPUs (AMD EPYC), summing to 83 s.", "Its runs, timed or not, include those on the perfect crystal, and the semilocal search for the defect's structures."]}}